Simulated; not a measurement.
{"formula": "YScSi2O7", "space_group": "C2", "property": "lattice thermal conductivity", "of": {"temperature_K": 300}, "method": {"name": "the phonons' Boltzmann equation with three-phonon, four-phonon and isotope scattering, and wave-like tunnelling between branches, on forces from r²SCAN", "program": "The DFT code, phono3py 4.13 and FourPhonon 1.3, with our own scripts for the force constants", "known_error": "In our test of r²SCAN near 300 K on 44 crystals that are bonded in three dimensions, it lay typically 13% above single crystals' measured values and 50% above polycrystals', and one in ten was off by a factor of 2."}, "notes": ["Y and Sc are ordered here on sites with like surroundings, over which a real sample may mix them at random. The conductivity is the ordered model's. Scattering by disorder is left out, so the disordered alloy's may be several times lower, above all where it mixes unlike masses.", "The conductivity is a mean over directions, for the perfect lattice as it is at 0 K, whether or not that survives to this temperature.", "The force constants were fitted to the forces in 142 randomly displaced supercells, with Born charges found by perturbation theory with r²SCAN.", "The strongest bonds set the cubic forces' share, which says little of a loosely held atom.", "The carriers' medians are weighted by the heat that each mode carries, and that of the free path needn't be the product of the other two. These medians follow whichever modes still carry the heat, so more scattering can raise them.", "Branches are counted from the lowest at each wavevector.", "The phonons' mesh has 770 wavevectors, and a listed mode's share of the heat is that of all its equivalent wavevectors together. The modes nearest Γ also stand for the longer waves that the mesh misses, so their shares, and those of the lowest frequencies, depend on the mesh.", "Tunnelling between branches is in the conductivity, and is left out of the shares of the heat and of the medians.", "An element's sites are numbered in the order in which the structure lists them.", "Wavevectors q are in the reciprocal axes of the conventional cell.", "The remaining notes are on the crystal's structure and ground state.", "The gap in r²SCAN is typically 20 to 30% too narrow, by our tests."], "values": {"conductivity_W_per_m_K": 7.3, "conductivity_by_axis_W_per_m_K": {"a": 7.9, "b": 6.2, "c": 7.7}, "principal_conductivities_W_per_m_K": [6.2, 7.5, 8.3], "isotopically_pure_conductivity_W_per_m_K": 7.4, "conductivity_in_100_nm_grains_W_per_m_K": 4.8, "conductivity_by_axis_within_one_100_nm_grain_W_per_m_K": {"a": 5.5, "b": 4.0, "c": 5.0}, "frequency_below_which_heat_is_carried_in_100_nm_grains_cm-1": {"50%": 98, "90%": 322}, "percent_of_heat_by_the_lowest_three_branches_in_100_nm_grains": 68, "lattice_thermal_diffusivity_mm2_per_s": 3.2, "isochoric_heat_capacity_MJ_per_m3_K": 2.29, "heat_carriers": {"median_free_path_nm": 43, "median_speed_km_per_s": 3.6, "median_lifetime_ps": 8.9, "percent_of_heat_capacity_that_carries_half_the_heat": 0.77}, "frequency_below_which_heat_is_carried_cm-1": {"50%": 78, "90%": 254}, "percent_of_heat_by_frequency_cm-1": {"0 to 50": 21, "50 to 100": 45, "100 to 150": 14, "150 to 200": 6, "200 to 250": 3, "250 to 300": 3, "300 to 350": 2, "350 to 400": 1, "over 400": 4}, "percent_of_heat_by_branch": {"1": 27, "2": 29, "3": 23, "4": 3, "5": 2, "6": 1, "7 to 33": 15}, "modes_that_carry_the_most_heat": [{"branch": 3, "at": "q = (0, 0, 1/11)", "equivalent_wavevectors": 2, "frequency_cm-1": 50, "speed_km_per_s": 7.6, "lifetime_ps": 39, "percent_of_heat": 4.1}, {"branch": 1, "at": "q = (0, 1/5, 1/11)", "equivalent_wavevectors": 4, "frequency_cm-1": 36, "speed_km_per_s": 3.5, "lifetime_ps": 65, "percent_of_heat": 3.0}, {"branch": 3, "at": "q = (0, 1/5, 0)", "equivalent_wavevectors": 2, "frequency_cm-1": 57, "speed_km_per_s": 7.0, "lifetime_ps": 23, "percent_of_heat": 2.6}, {"branch": 3, "at": "q = (1/7, 0, 0)", "equivalent_wavevectors": 2, "frequency_cm-1": 66, "speed_km_per_s": 8.9, "lifetime_ps": 15, "percent_of_heat": 2.5}, {"branch": 2, "at": "q = (0, 0, 1/11)", "equivalent_wavevectors": 2, "frequency_cm-1": 34, "speed_km_per_s": 5.2, "lifetime_ps": 42, "percent_of_heat": 2.0}, {"branch": 2, "at": "q = (0, 1/5, 1/11)", "equivalent_wavevectors": 4, "frequency_cm-1": 43, "speed_km_per_s": 4.9, "lifetime_ps": 23, "percent_of_heat": 2.0}, {"branch": 1, "at": "q = (1/7, 0, 0)", "equivalent_wavevectors": 2, "frequency_cm-1": 32, "speed_km_per_s": 4.6, "lifetime_ps": 42, "percent_of_heat": 1.9}, {"branch": 1, "at": "q = (1/7, 1/5, 0)", "equivalent_wavevectors": 4, "frequency_cm-1": 37, "speed_km_per_s": 3.6, "lifetime_ps": 37, "percent_of_heat": 1.8}], "heat_capacity_weighted_anharmonic_linewidth_percent_of_frequency": 1.5, "cubic_forces_at_classical_thermal_displacements_percent_of_harmonic": 13, "four_phonon_percent_of_heat_carrying_phonons_scattering": 8, "tunnelling_percent_of_conductivity": 4}, "structure": {"cell": {"a": 6.716, "b": 8.68, "c": 4.683, "beta": 101.65}, "sites": [["Y", "2a", 0, 0, 0], ["Sc", "2a", 0, 0.3885, 0], ["Si", "4c", 0.2197, 0.7048, 0.4138], ["O", "2b", 0, 0.7426, 0.5], ["O", "4c", 0.1169, 0.2, 0.2804], ["O", "4c", 0.2144, 0.546, 0.2268], ["O", "4c", 0.2437, 0.3515, 0.7873]], "relaxed_in": "r²SCAN", "starting_structure": "a calculated one from the Materials Project"}, "ground_state": {"method": "r²SCAN", "program": "dft", "energy_above_hull_meV_per_atom": 0, "magnetic_order": "none"}, "notes_on_the_results": {"notes": ["The direction of the lowest principal value lies along b.", "The conductivity would be 9% higher without four-phonon scattering, and unchanged in the relaxation-time approximation.", "Our own correction for the longest sound waves, which phono3py's mesh samples poorly, gives 15% of the conductivity.", "The grains' walls are taken to scatter every phonon. The conductivity in grains includes 0.31 W/(m K) of tunnelling, which was calculated again with the walls' scattering added to the modes' widths. The values by axis within one grain include tunnelling.", "Tunnelling isn't calculated again for the mean values without four-phonon scattering and with one isotope of each element, but is held at 0.31 W/(m K).", "By the fitted force constants, the lowest optical mode at Γ is 125 cm⁻¹, moving the atoms mostly along c, with 61% of its kinetic energy on Y, 20% on Sc and 15% on O; and the lowest mode of the waves that double the cell, at q = (1/2, 1/2, 0), is 72 cm⁻¹, with 51% of its kinetic energy on Y, 28% on O (11% on O2) and 12% on Si. A mode can be low because its atoms are heavy, so these shares needn't show which atom is held most loosely.", "A separate calculation of its harmonic spectrum, by frozen waves, found no imaginary mode at its own wavevectors."]}, "run_times": {"this_property": ["Drawing of randomly displaced supercells: 2 s on 4 vCPUs (AMD EPYC).", "r²SCAN single point, 54 runs: from 6 s (55 atoms, 2×2×2 k-mesh) to 19 s (55 atoms, 9 k-points) on 16 vCPUs (AMD EPYC), summing to 7.4 min.", "r²SCAN single point, 92 runs: from 9 s (33 atoms, 2×2×2 k-mesh) to 22 s (55 atoms, 6 k-points) on 4 vCPUs, summing to 24 min.", "r²SCAN DFPT permittivity and Born charges with their ground state (11 atoms, 75 k-points, further k-points of its own for the field's response): 8 s on 16 vCPUs (AMD EPYC).", "phono3py and FourPhonon, phonon Boltzmann transport with three-phonon scattering and randomly sampled four-phonon processes, after a fit of force constants to given forces (11 atoms, 770 three-phonon q-points): 6.7 min on 16 vCPUs (AMD EPYC).", "Together these used 5.4 vCPU-hours."]}}